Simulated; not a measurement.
{"formula": "HgO", "space_group": "Pnma", "property": "Bader charges", "method": {"name": "r²SCAN+rVV10, with Bader's analysis of the density", "program": "our DFT code", "known_error": "In our tests on over 100 crystals, our DFT code's and VASP's mean charges of an element differed by 0.01 e in the median, and by about 0.3 e at most, in perchlorates, where our DFT code's match a calculation with all the electrons."}, "notes": ["A Bader charge is not an oxidation state: in a salt it's usually smaller, and in an alloy it also counts how the atoms share the space.", "Our own script averages the atoms' charges, and gives any maximum of the density on a bond between two like atoms of a non-metal or metalloid to those atoms.", "The values leave out spin–orbit coupling.", "The remaining notes are on the crystal's structure and ground state.", "The gap in r²SCAN+rVV10 is typically 20 to 30% too narrow, by our tests."], "structure": {"cell": {"a": 6.642, "b": 5.483, "c": 3.519}, "sites": [["Hg", "4c", 0.1143, 0.25, 0.2491], ["O", "4c", 0.3634, 0.25, 0.5858]], "relaxed_in": "r²SCAN+rVV10", "starting_structure": "a measured one from the Crystallography Open Database"}, "values": {"mean_charges_e": {"Hg": 0.97, "O": -0.97}, "mean_basin_volumes_Å3": {"Hg": 19.8, "O": 12.2}}, "ground_state": {"method": "r²SCAN+rVV10", "program": "our DFT code", "energy_above_hull_meV_per_atom": 0, "magnetic_order": "none"}, "run_times": {"this_property": ["Our DFT code, r²SCAN+rVV10 single point with Bader charges (8 atoms, 280 k-points): 9 s on 4 vCPUs (AMD EPYC)."]}}